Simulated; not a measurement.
{"material": "amorphous SiO₂/largely crystalline HfO₂ with an oxide layer of 75% Zr and 25% B", "family": "dipole layers between amorphous silica and largely crystalline hafnia", "design": {"dopant": "B", "codopant": "Zr", "share": 75}, "added_cations_1e14_per_cm2": {"B": 1.81, "Zr": 5.44}, "method": "Learned potentials made this structure. NEP89 quenched the two films, and PET-MAD relaxed them, and then, with every mass set to 25 u, melted the middle of the stack at 5000 K, held it at 3200 K for 4.5 ps, cooled it to 1400 K in 9 ps and then to 100 K, and relaxed it. r²SCAN at 500 eV (PAW, Γ point, dipole correction) then relaxed it for up to 12 steps, towards 0.12 eV/Å. Atoms tagged 0 stayed where the potentials put them, and those tagged 2 moved as one body. The undoped stacks' and crystalline oxides' values were calculated beforehand in the DFT code, with the same PAW files. A threshold shift is the vacuum step of a blank, which is the same stack with a layer of HfO₂, less this stack's.", "check_against_measurements": "This method missed its check: for six elements, differences between mean shifts were 0.32 V off, where 0.25 was allowed and predicting no change gives 0.44. That supports a large change's direction, and not its size. The other quantities are unchecked. No measured shift was compared for B. No measured shift was compared for Zr.", "limits": "There is no silicon channel, gate metal or fixed charge, and the layer was put at the interface by hand. The potentials have no explicit long-range electrostatics. PET-MAD's energies favour large dipoles more than r²SCAN's do, so it probably exaggerates differences between layers. The slab's free faces can set its gap. The melt's height is fixed by an assumed volume for each oxide, which the added thickness mostly repeats.", "note": "This is one small glass. Its step scatters from glass to glass by 0.6 to 1.2 V, depending on the layer, so only the mean of many is a prediction. A state's shares are as the DFT code divides it among the atoms, and another division would give other shares.", "zero_of_the_shifts": "The blank only adds HfO₂ to HfO₂, which should shift nothing, yet its vacuum step lies 0.26 ± 0.05 V from that of the stack with no layer, for an unknown cause. So the zero of these shifts is unsure by about that much, and those from the blank were mostly more negative than the measured ones. This layer's mean shift is negative from the blank and positive from the stack with no layer, so the calculation doesn't show which way it moves a threshold.", "threshold_shift_of_all_cells_V": {"mean": -0.106, "standard_error": 0.074, "cells": 128, "mean_from_the_stack_with_no_layer": 0.158}, "r2SCAN": {"vacuum_step_hafnia_less_silica_eV": -2.015, "slab_gap_eV": 3.73, "highest_filled_state_shares": {"Si": 0.0, "O": 0.95, "Hf": 0.03, "Zr": 0.01, "B": 0.0}, "lowest_empty_state_shares": {"Si": 0.0, "O": 0.35, "Hf": 0.06, "Zr": 0.59, "B": 0.0}, "threshold_shift_V": 0.507, "largest_force_left_eV_per_angstrom": 0.081, "dopants": {"B": {"effective_coordination_number": 2.99, "oxygen_bond_angstrom": 1.38, "share_of_its_oxygens_on_Si": 0.33, "share_of_its_oxygens_on_Hf": 0.5}, "Zr": {"effective_coordination_number": 4.5, "oxygen_bond_angstrom": 2.047, "share_of_its_oxygens_on_Si": 0.36, "share_of_its_oxygens_on_Hf": 0.56}}, "Si_O_Si_bridges": 41, "oxygens_on_one_Si": 14, "O_O_bonds": 0}, "structure_from_the_learned_potentials": {"cell_angstrom": [10.5, 10.5, 29.0], "elements": "Si O O O O O O Si O Si O O Si O Si Si O O O O O O O Si O Si Si Si O Si O O Si O Si O O O Si Si O O O O O O Si Si O O O O O O Si Si O O O O O Si Si O O O O Si O Si O Si O Hf Hf O Hf Hf Hf O O Hf Hf O O Hf Hf O Hf O O O O O O O Hf O Hf Hf O O O Hf O O O O O O Hf O O Hf O O O Hf O O O Hf O O O Hf O Hf O O O O O O O Hf Hf O Hf Hf O O O O Zr O O O Zr O O O O Zr B Zr O O O Zr O B O O Zr O O", "tags": "00010101010100010110011010101001110000010110100111100011001011001011111012222121222122121121212221111221221122111111122222211221112121211221211111111111111111111111111", "positions_angstrom": [[4.192, 7.309, 6.225], [10.113, 2.678, 6.901], [5.676, 0.878, 5.103], [3.944, 4.963, 12.204], [7.445, 2.252, 6.608], [4.248, 7.577, 12.165], [2.158, 2.069, 6.379], [3.559, 8.57, 11.011], [2.629, 6.923, 5.997], [10.237, 4.685, 11.55], [1.363, 6.406, 8.325], [2.261, 7.871, 10.348], [7.486, 5.762, 8.559], [6.693, 7.176, 8.446], [5.198, 10.013, 5.922], [8.406, 2.954, 9.937], [8.448, 8.192, 6.358], [7.761, 4.527, 9.679], [8.002, 8.127, 16.172], [10.499, 6.681, 5.958], [5.989, 3.708, 5.235], [3.336, 2.927, 10.622], [10.257, 7.933, 9.63], [3.377, 1.341, 7.175], [2.026, 6.609, 14.328], [1.363, 6.176, 6.697], [1.714, 8.213, 14.337], [5.959, 2.256, 5.985], [6.254, 9.304, 14.615], [1.162, 3.162, 7.061], [6.44, 9.789, 6.943], [7.988, 7.573, 13.558], [1.028, 6.952, 9.795], [9.544, 9.963, 11.085], [8.837, 1.728, 7.205], [5.156, 6.067, 5.865], [8.263, 9.516, 8.761], [6.666, 4.734, 7.605], [5.213, 7.354, 9.063], [7.081, 7.867, 14.873], [4.788, 8.552, 5.319], [6.432, 6.054, 12.132], [4.896, 6.09, 10.028], [4.737, 2.256, 7.085], [7.588, 2.209, 11.116], [1.644, 3.34, 8.616], [6.424, 5.077, 6.011], [6.58, 1.757, 12.302], [7.259, 1.582, 13.779], [0.772, 5.707, 10.814], [0.362, 3.951, 12.857], [8.926, 6.031, 7.876], [8.643, 1.626, 8.813], [3.774, 10.405, 6.591], [3.904, 3.341, 12.083], [7.891, 6.764, 12.159], [4.245, 7.67, 7.822], [7.83, 5.786, 5.51], [4.827, 8.671, 9.976], [1.404, 4.589, 6.374], [9.709, 3.18, 17.464], [8.983, 8.843, 10.072], [8.938, 6.659, 6.365], [8.978, 0.225, 6.593], [3.81, 7.702, 16.728], [2.813, 1.052, 8.672], [9.016, 5.615, 12.086], [2.226, 2.2, 9.674], [1.239, 1.355, 10.602], [4.893, 6.135, 11.679], [8.0, 7.792, 10.889], [8.029, 9.513, 7.151], [7.82, 7.002, 19.784], [9.583, 1.53, 23.471], [4.335, 9.363, 22.37], [0.836, 7.924, 23.894], [6.084, 1.528, 23.471], [0.132, 1.536, 16.569], [9.583, 6.779, 23.47], [4.369, 9.878, 20.216], [2.585, 8.246, 22.077], [7.833, 9.366, 22.373], [2.584, 6.776, 23.467], [1.119, 8.57, 15.838], [0.831, 5.483, 23.836], [0.834, 4.112, 22.368], [9.542, 5.978, 19.879], [7.829, 5.486, 23.843], [2.553, 0.116, 19.567], [0.957, 7.017, 19.58], [7.835, 2.678, 23.897], [5.807, 0.35, 12.068], [6.084, 2.998, 22.081], [4.45, 0.908, 14.906], [7.835, 7.927, 23.897], [4.333, 7.924, 23.896], [7.832, 4.116, 22.371], [0.579, 4.447, 19.92], [7.572, 8.354, 18.121], [6.091, 0.294, 19.637], [7.738, 9.575, 20.152], [2.584, 2.996, 22.076], [4.332, 2.675, 23.895], [0.83, 4.389, 17.878], [7.829, 0.237, 23.845], [9.572, 0.277, 21.886], [5.669, 4.562, 18.001], [6.132, 7.002, 17.948], [0.836, 2.674, 23.895], [2.58, 0.272, 21.885], [0.596, 7.705, 17.603], [9.818, 5.948, 17.916], [3.166, 9.0, 14.474], [2.78, 6.135, 19.971], [3.002, 2.711, 13.277], [2.041, 9.031, 18.188], [6.544, 10.04, 17.791], [0.834, 9.362, 22.369], [9.583, 8.251, 22.082], [6.079, 0.276, 21.885], [0.831, 0.234, 23.838], [4.334, 4.114, 22.368], [2.581, 5.522, 21.884], [8.205, 1.462, 19.314], [4.46, 7.03, 19.99], [6.084, 6.776, 23.47], [6.078, 5.525, 21.884], [4.864, 6.107, 16.581], [0.842, 9.73, 20.373], [2.151, 2.942, 17.14], [4.334, 0.233, 23.841], [9.008, 0.616, 16.016], [6.085, 8.249, 22.082], [4.332, 4.407, 20.292], [9.572, 5.526, 21.884], [6.044, 5.817, 19.674], [9.623, 10.489, 19.665], [9.584, 3.0, 22.082], [2.584, 1.527, 23.468], [3.073, 9.604, 16.56], [4.334, 5.482, 23.84], [0.893, 8.847, 13.137], [2.854, 5.01, 18.359], [1.306, 5.905, 16.471], [4.642, 10.038, 13.458], [0.8, 2.919, 14.938], [0.142, 1.534, 13.157], [9.589, 8.844, 18.339], [3.904, 3.12, 18.689], [6.825, 2.361, 16.627], [9.826, 3.474, 10.542], [2.726, 2.08, 19.755], [5.437, 2.909, 12.335], [0.689, 0.056, 11.975], [2.239, 5.811, 15.43], [7.558, 3.042, 18.345], [3.724, 0.521, 17.833], [3.152, 9.901, 11.837], [3.348, 4.977, 15.54], [2.866, 2.351, 15.232], [6.046, 6.641, 15.119], [0.417, 2.796, 13.593], [1.85, 0.675, 15.723], [7.874, 4.443, 19.969], [7.109, 0.754, 15.577], [0.456, 0.848, 18.406], [5.723, 2.198, 19.192]]}, "structure_after_r2SCAN": {"cell_angstrom": [10.5, 10.5, 29.0], "elements": "Si O O O O O O Si O Si O O Si O Si Si O O O O O O O Si O Si Si Si O Si O O Si O Si O O O Si Si O O O O O O Si Si O O O O O O Si Si O O O O O Si Si O O O O Si O Si O Si O Hf Hf O Hf Hf Hf O O Hf Hf O O Hf Hf O Hf O O O O O O O Hf O Hf Hf O O O Hf O O O O O O Hf O O Hf O O O Hf O O O Hf O O O Hf O Hf O O O O O O O Hf Hf O Hf Hf O O O O Zr O O O Zr O O O O Zr B Zr O O O Zr O B O O Zr O O", "tags": "00010101010100010110011010101001110000010110100111100011001011001011111012222121222122121121212221111221221122111111122222211221112121211221211111111111111111111111111", "positions_angstrom": [[4.192, 7.309, 6.225], [10.113, 2.678, 6.901], [5.676, 0.878, 5.103], [3.919, 5.017, 12.195], [7.445, 2.252, 6.608], [4.257, 7.642, 12.143], [2.158, 2.069, 6.379], [3.591, 8.617, 10.952], [2.629, 6.923, 5.997], [10.24, 4.73, 11.472], [1.363, 6.406, 8.325], [2.329, 7.877, 10.289], [7.486, 5.762, 8.559], [6.693, 7.176, 8.446], [5.198, 10.013, 5.922], [8.426, 2.984, 9.903], [8.448, 8.192, 6.358], [7.742, 4.537, 9.679], [8.027, 8.3, 16.039], [10.499, 6.681, 5.958], [5.989, 3.708, 5.235], [3.333, 2.958, 10.592], [10.338, 8.079, 9.62], [3.377, 1.341, 7.175], [2.037, 6.709, 14.16], [1.363, 6.176, 6.697], [1.7, 8.3, 14.169], [5.959, 2.256, 5.985], [6.277, 9.378, 14.444], [1.162, 3.162, 7.061], [6.44, 9.789, 6.943], [8.067, 7.638, 13.456], [1.05, 7.023, 9.766], [9.418, 10.026, 11.096], [8.837, 1.728, 7.205], [5.156, 6.067, 5.865], [8.263, 9.516, 8.761], [6.666, 4.734, 7.605], [5.213, 7.354, 9.063], [7.131, 7.979, 14.736], [4.788, 8.552, 5.319], [6.422, 6.107, 12.12], [4.874, 6.106, 10.031], [4.737, 2.256, 7.085], [7.665, 2.254, 11.119], [1.644, 3.34, 8.616], [6.424, 5.077, 6.011], [6.582, 1.836, 12.237], [7.202, 1.646, 13.729], [0.737, 5.81, 10.793], [0.441, 3.997, 12.733], [8.926, 6.031, 7.876], [8.643, 1.626, 8.813], [3.774, 10.405, 6.591], [3.919, 3.398, 12.033], [7.906, 6.758, 12.107], [4.245, 7.67, 7.822], [7.83, 5.786, 5.51], [4.883, 8.694, 9.953], [1.404, 4.589, 6.374], [9.681, 3.357, 17.272], [8.986, 8.867, 10.06], [8.938, 6.659, 6.365], [8.978, 0.225, 6.593], [3.849, 7.885, 16.552], [2.813, 1.052, 8.672], [8.981, 5.562, 12.074], [2.233, 2.212, 9.659], [1.212, 1.395, 10.576], [4.882, 6.183, 11.677], [8.052, 7.733, 10.806], [8.029, 9.513, 7.151], [7.822, 7.197, 19.629], [9.575, 1.753, 23.276], [4.328, 9.587, 22.175], [0.829, 8.148, 23.699], [6.076, 1.752, 23.276], [0.07, 1.69, 16.39], [9.575, 7.003, 23.275], [4.353, 10.104, 20.01], [2.577, 8.47, 21.882], [7.825, 9.59, 22.178], [2.577, 7.0, 23.272], [1.079, 8.682, 15.638], [0.823, 5.707, 23.641], [0.826, 4.336, 22.173], [9.541, 6.169, 19.682], [7.821, 5.709, 23.648], [2.528, 0.334, 19.356], [0.971, 7.19, 19.375], [7.828, 2.902, 23.702], [5.787, 0.457, 11.948], [6.077, 3.222, 21.886], [4.432, 0.873, 14.9], [7.828, 8.151, 23.702], [4.326, 8.148, 23.701], [7.825, 4.339, 22.176], [0.54, 4.624, 19.738], [7.562, 8.545, 17.977], [6.08, 0.51, 19.453], [7.718, 9.775, 19.956], [2.577, 3.22, 21.881], [4.324, 2.899, 23.7], [0.821, 4.56, 17.698], [7.822, 0.46, 23.65], [9.564, 0.5, 21.691], [5.669, 4.746, 17.812], [6.144, 7.185, 17.783], [0.829, 2.898, 23.7], [2.572, 0.496, 21.69], [0.574, 7.892, 17.411], [9.802, 6.136, 17.723], [3.116, 9.128, 14.313], [2.799, 6.332, 19.775], [3.057, 2.714, 13.225], [2.026, 9.235, 17.976], [6.509, 10.224, 17.593], [0.827, 9.586, 22.174], [9.575, 8.474, 21.887], [6.072, 0.499, 21.69], [0.823, 0.457, 23.643], [4.326, 4.337, 22.173], [2.573, 5.745, 21.689], [8.184, 1.651, 19.117], [4.47, 7.232, 19.795], [6.077, 7.0, 23.275], [6.07, 5.748, 21.689], [4.882, 6.268, 16.414], [0.836, 9.932, 20.179], [2.165, 3.107, 16.992], [4.327, 0.457, 23.646], [8.966, 0.719, 15.922], [6.078, 8.473, 21.887], [4.338, 4.62, 20.107], [9.564, 5.749, 21.69], [6.048, 6.003, 19.491], [9.62, 10.692, 19.472], [9.576, 3.224, 21.887], [2.577, 1.75, 23.273], [3.104, 9.771, 16.369], [4.326, 5.706, 23.645], [0.866, 8.88, 12.952], [2.837, 5.173, 18.195], [1.326, 6.057, 16.312], [4.65, 10.104, 13.319], [0.824, 3.05, 14.846], [0.099, 1.609, 13.145], [9.584, 9.038, 18.18], [3.891, 3.296, 18.508], [6.771, 2.488, 16.485], [9.864, 3.534, 10.434], [2.705, 2.291, 19.584], [5.472, 3.019, 12.225], [0.58, 0.133, 11.925], [2.268, 5.942, 15.281], [7.556, 3.235, 18.138], [3.689, 0.776, 17.622], [3.193, 9.964, 11.736], [3.388, 5.144, 15.406], [2.887, 2.38, 15.178], [6.104, 6.75, 14.984], [0.441, 2.881, 13.512], [1.782, 0.774, 15.59], [7.853, 4.637, 19.786], [7.047, 0.82, 15.526], [0.453, 1.06, 18.239], [5.718, 2.4, 19.026]]}, "run_times": ["melt and quench of 2 cells with the learned potential PET-MAD, 64 runs (167 atoms): 2,121 to 6,222 s each on 4 vCPUs (AMD EPYC, Intel Xeon).", "r²SCAN relaxation, 128 runs (167 atoms): 126 to 1,137 s each on 16 vCPUs (AMD EPYC, Intel Xeon).", "HSE06 single point, 4 runs (167 atoms): 639 to 1,405 s each on 16 vCPUs (AMD EPYC, Intel Xeon)."]}